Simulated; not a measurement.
{"formula": "RbNaTiO3", "space_group": "C2/c", "property": "band gap", "method": {"name": "HSE06, without phonons or spin–orbit coupling, but for the values that name the coupling", "program": "dft"}, "notes": ["Coordinates of k are in the reciprocal axes of the conventional cell."], "structure": {"cell": {"a": 5.879, "b": 10.965, "c": 5.54, "beta": 92.3}, "sites": [["Rb", "4e", 0, 0.2326, 0.25], ["Na", "4e", 0, 0.9244, 0.25], ["Ti", "4e", 0, 0.5517, 0.25], ["O", "4e", 0, 0.7118, 0.25], ["O", "8f", 0.2146, 0.4924, 0.4985]], "relaxed_in": "r²SCAN", "starting_structure": "a calculated one from the Materials Project"}, "values": {"band_gap_eV": 5.32, "gap_type": "indirect", "valence_top_at": "zone-boundary point k = (0, 1, 0)", "conduction_bottom_at": "Γ", "least_direct_gap_eV": 5.39, "least_direct_gap_at": "Γ", "band_gap_with_spin_orbit_eV": 5.32}, "ground_state": {"method": "r²SCAN", "program": "dft", "energy_above_hull_meV_per_atom": 0, "band_gap_eV": 4.07, "magnetic_order": "none"}, "notes_on_the_results": {"notes": ["Spin–orbit coupling doesn't change the gap in r²SCAN on this structure, and so is taken not to change HSE06's."], "on_the_method": {"known_error": "In our tests on 35 oxides of early transition metals to which it gave over 4 eV, HSE06's gap was always wider than the measured one, mostly an edge of absorption, by 1.0 eV on average."}}, "run_times": {"this_property": ["HSE06 single point with band energies (12 atoms, 32 k-points, bands at 2 k-points): 13 s on 16 vCPUs (AMD EPYC).", "r²SCAN+SOC single point with band energies (12 atoms, 60 k-points, with a search for the band edges over many further k-points): 12 s on 16 vCPUs (AMD EPYC).", "Together these used 6.7 vCPU-minutes.", "Of these, the runs added for a study of the band edges with spin–orbit coupling (methods run: r²SCAN+SOC) used 3.2 vCPU-minutes.", "A calculation may also rest on runs that weren't added for it."]}}